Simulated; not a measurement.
{"formula": "BaB2Se4", "space_group": "Cc", "property": "point defect", "of": {"defect": "La on Ba's site"}, "method": {"name": "r²SCAN+rVV10 supercell at one k-point, searched from several starting structures in PBEsol, corrected for its size, and set against HSE06's band edges", "program": "VASP 6.6.1, with our DFT code for the band edges and the permittivity, and pydefect 0.10.1 for the correction"}, "notes": ["Charges from +1 to −1 were calculated, in a supercell of 56 atoms whose images lie 11.7 Å apart. There, at one mean-value k-point, away from Γ, VASP relaxed eleven defect structures with PBEsol, and then, with r²SCAN+rVV10, the best at each charge that the defect held. A relaxation stops, often at its first step in the second functional, once it is predicted to gain under 4 meV more in the first or 8 meV in the second, and that gain is counted. One that runs out of steps may have up to 50 meV left. The size correction (after Kumagai and Oba) uses a static permittivity of 9.0 to 10.7 by axis.", "Where La has a partly filled d or f shell, its levels are less sure, since r²SCAN misplaces such a shell.", "The remaining notes are on the crystal's structure and ground state.", "The gap in r²SCAN+rVV10 is typically 20 to 30% too narrow, by our tests."], "caution": "Some of these results are doubtful; see the notes after them.", "structure": {"cell": {"a": 6.927, "b": 16.517, "c": 6.38, "beta": 112.34}, "sites": [["Ba", "4a", 0, 0.1556, 0], ["B", "4a", 0.0821, 0.4798, 0.9101], ["B", "4a", 0.3109, 0.1352, 0.588], ["Se", "4a", 0.105, 0.2191, 0.5301], ["Se", "4a", 0.2712, 0.4854, 0.7311], ["Se", "4a", 0.3088, 0.0475, 0.7906], ["Se", "4a", 0.4904, 0.1399, 0.4133]], "relaxed_in": "r²SCAN+rVV10", "starting_structure": "a guess, made by putting other elements into another crystal's structure, and relaxing or resizing it with learned potentials"}, "values": {"host_band_gap_eV": 2.92, "stable_charges": [1, 0], "further_charges_may_be_stable": true, "transition_levels": [{"charges": "+1/0", "above_valence_band_eV": null, "below_conduction_band_eV": null}], "formation_energy_with_fermi_level_at_valence_band_top_eV": {"+1": 0.0, "0": null}, "formation_energy_with_fermi_level_in_mid_gap_eV": 1.46, "growth_for_these_energies": {"favours_the_defect": "most", "chemical_potentials_from_elements_at_0_K_eV": {"La": -5.79, "Ba": -4.78}, "in_equilibrium_with": ["solid BSe from our own calculations", "solid LaSe₂ from the Materials Project"]}, "unpaired_electrons": {"+1": 0, "0": 1}}, "ground_state": {"method": "r²SCAN+rVV10", "program": "our DFT code", "energy_above_hull_meV_per_atom": 0, "magnetic_order": "none"}, "notes_on_the_results": {"notes": ["Aligned by the mean electrostatic potential, HSE06's valence-band top lies 0.29 eV below r²SCAN+rVV10's, and its conduction-band bottom 0.24 eV above r²SCAN+rVV10's, whose gap is 2.39 eV with the supercell's settings. Unless it is said below, a deep level stays put while those edges move, so its depth changes by that edge's shift.", "The charges' crossing (+1/−1) lies 2.32 eV above the valence-band top.", "At a charge of +1, it has 9 Se at 3.07 to 4.03 Å and 4 B at 3.36 to 3.96 Å, where Ba had 10 Se at 3.35 to 4.06 Å and 4 B at 3.56 to 4.00 Å (of which 1 Se is now 4.27 Å away). At a charge of −1, it has 3 B at 2.51 to 3.97 Å and 7 Se at 2.95 to 3.54 Å, where Ba had 10 Se at 3.35 to 4.06 Å and 4 B at 3.56 to 4.00 Å (of which 1 B is now 4.44 Å away and 3 Se are now 3.76 to 4.87 Å away), and lies 0.8 Å off the site. At a charge of 0 the defect has the localised electron. 43% of its orbital is on one La, with 19% on one B and 24% in all on three Se, up to 4.4 Å away. The La's 9 bonds to Se, of 3.07 to 4.03 Å, change by between −0.58 and +0.72 Å. The La moves 0.50 Å relative to those neighbours. Of the atoms that hold it, one B and one La close from 3.36 to 2.86 Å.", "The following capture's numbers are only for information, and aren't settled, since the energy of one of its two charges isn't. At a charge of 0 the defect can capture a hole from the valence-band top, which frees 2.05 eV. The atoms then move, by 10.5 amu^½ Å in mass-weighted distance, and give 0.78 eV to phonons, so the emission peaks at 1.27 eV. Of that relaxation, 0.13 eV is the correction for the cell's size, mostly for the ions' polarisation beyond it. The motion and its forces are only those within the cell. By the forces that set off that motion, the phonons' mean energy is 38 meV, and so the Huang–Rhys factor is 20. That makes the band 0.41 eV wide at half its height in the cold, and 0.51 eV at 300 K. The two states' parabolas cross 0.52 eV up, which is the classical barrier to capture without light. Any error in HSE06's gap passes into these energies.", "At a charge of 0 the electron settles on La, whose empty 4f levels r²SCAN puts too low, so that charge's energy and levels aren't settled. Whether a charge more negative than 0 is stable isn't known, since that turns on an energy that this method can't give.", "These numbers aren't settled, and are only for information. With the Fermi level at the valence-band top, the formation energy came out at 2.04 eV at a charge of 0 and 4.63 eV at −1. A localised carrier's energy is from an orbital of the distorted cell without it, and moves with its band edge from r²SCAN to HSE06. Counted from the valence-band top, the runs put the level (+1/0) at 2.05 eV and the level (0/−1) at 2.59 eV.", "Only the nearest neighbours are listed, so longer bonds may be left out. HSE06 often makes so wide a gap too narrow, by a few tenths of an eV or, in the widest, by over 2 eV, so levels may lie further from one edge or both than is given, and one just inside the true gap may be missed. The edges' error also passes into the formation energies of charged states, and of those with a shallow or localised carrier."], "on_the_method": {"known_error": "Twenty donors' levels were 0.15 eV from measured ones on average, but the seven deeper than 0.1 eV were 0.4 off and the worst 1.4; formation energies were 0.5 eV off for Schottky and Frenkel pairs, nearly all in halides, and a like calculation of neutral oxygen vacancies was 0.8 eV off."}}, "run_times": {"this_property": ["Our DFT code, r²SCAN single point, 2 runs (14 atoms): 16 s (32 k-points) and 33 s (120 k-points) on 4 vCPUs (AMD EPYC).", "Our DFT code, r²SCAN single point with band energies (14 atoms, 32 k-points, bands at 80 k-points): 21 s on 16 vCPUs (AMD EPYC).", "Our DFT code, r²SCAN single point with band energies, 2 runs (14 atoms, 32 k-points): 22 s (bands at 15 k-points) and 26 s (bands at 25 k-points) on 4 vCPUs (AMD EPYC).", "Our DFT code, HSE06 single point with band energies (14 atoms, 32 k-points, bands at 3 k-points): 2.9 min on 16 vCPUs (AMD EPYC).", "Our DFT code, r²SCAN single point with band energies (14 atoms, 60 k-points, bands at 4 k-points): 22 s on 4 vCPUs (AMD EPYC).", "Our DFT code, r²SCAN DFPT Γ-point phonons, permittivity and Born charges with their ground state (14 atoms, 48 k-points, further k-points of its own for the field's response): 75 s on 16 vCPUs (AMD EPYC).", "pydefect, finite-size charge corrections, 18 runs: 2 to 3 s each on 4 vCPUs, summing to 41 s.", "Its runs, timed or not, include those on the perfect crystal, and any on an element, but not those behind its hull of competing phases."]}}